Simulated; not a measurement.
{"formula": "TiRhIr6", "space_group": "Fm-3m", "property": "relaxed structure and formation energy", "method": {"name": "r²SCAN", "program": "dft", "known_error": "On alloys and other crystals with few anions or none in our tests, it missed measured formation enthalpies by 0.05 eV per atom and volumes by 1.5% on average. Its competing phases and elements may have used any of our builds. Put on one zero, their energies agreed within 0.13 meV per atom in nine of ten, but about one magnetic run in fifty ended in another state."}, "notes": ["A learned potential took the relaxation's first steps, and DFT finished it. No distortion of lower symmetry was looked for, except any that an order of spins or orbitals brings, so the crystal may be unstable against one.", "The values with spin–orbit coupling rest on a further run, with no atom moved. All the others leave it out.", "The hull is built from a list of measured and predicted phases of these elements, in the same method. Most of those were relaxed by a learned potential and then loosely by DFT, which in a few left the potential's cell as it was.", "In our tests the cohesive energies of 22 transition metals missed by 0.4 eV per atom on average, and a compound carries its elements' errors in proportion.", "The states at the Fermi level are averaged over about 0.1 eV.", "The formation energy is relative to ω-Ti (lower in r²SCAN than its usual form), fcc Rh and fcc Ir.", "Our list of phases has no other structure of this formula, so none was compared."], "structure": {"cell": {"a": 7.685}, "sites": [["Ti", "4a", 0, 0, 0], ["Rh", "4b", 0.5, 0.5, 0.5], ["Ir", "24d", 0, 0.25, 0.25]], "relaxed_in": "r²SCAN", "before_relaxation": {"source": "a calculated one from the Open Quantum Materials Database", "space_group": "Fm-3m", "cell": {"a": 7.735}, "sites": [["Ti", "4a", 0, 0, 0], ["Rh", "4b", 0.5, 0.5, 0.5], ["Ir", "24d", 0, 0.25, 0.25]]}}, "values": {"formation_energy_eV_per_atom": -0.398, "energy_above_hull_meV_per_atom": 9, "cohesive_energy_eV_per_atom": 7.01, "band_gap_eV": 0.0, "states_at_fermi_level_per_eV_per_atom": 0.67, "unenhanced_sommerfeld_coefficient_mJ_per_K2_per_mol_of_atoms": 1.57, "density_g_per_cm3": 19.08, "volume_Å3_per_atom": 14.19, "magnetic_order": "none", "formation_energy_with_spin_orbit_eV_per_atom": -0.398, "band_gap_with_spin_orbit_eV": 0.0, "states_at_fermi_level_with_spin_orbit_per_eV_per_atom": 0.63, "dimensions_of_bonding": 3, "is_polar": false, "nearest_neighbours_Å": {"Ir–Ir": 2.72, "Rh–Ir": 2.72, "Ti–Ir": 2.72}, "neighbours": {"Ti": "12 Ir at 2.72 Å [cuboctahedron]", "Rh": "12 Ir at 2.72 Å [cuboctahedron]", "Ir": "8 Ir at 2.72 Å, 2 Ti at 2.72 Å and 2 Rh at 2.72 Å [cuboctahedron]"}, "shortest_distances_of_other_pairs_Å": {"Ti–Rh": 3.84}, "lowest_mixture_of_other_formulas": [{"formula": "TiIr7", "space_group": "Fm-3m", "share_of_atoms": 0.625, "formation_energy_eV_per_atom": -0.409, "structure_is_from": "Alexandria"}, {"formula": "Rh2Ir", "space_group": "Immm", "share_of_atoms": 0.188, "formation_energy_eV_per_atom": -0.025, "structure_is_from": "Alexandria"}, {"formula": "TiIr3", "space_group": "Pm-3m", "share_of_atoms": 0.188, "formation_energy_eV_per_atom": -0.782, "structure_is_from": "the Materials Project"}], "energy_above_that_mixture_meV_per_atom": 9}, "notes_on_the_results": {"notes": ["No lower state came from starting with parallel or opposed spins."]}, "run_times": {"relaxation_and_ground_state": ["The learned potential PET-MAD, first guess at the structure, which DFT may not use (8 atoms): 11 s on 4 vCPUs (AMD EPYC).", "r²SCAN single point, 14 runs (8 atoms): from 5 s (7×7×7 k-mesh, light settings) to 14 s (7×7×7 k-mesh, spin-polarised, light settings) on 4 vCPUs (AMD EPYC), summing to 2.1 min.", "r²SCAN single point, 2 runs (16 atoms, spin-polarised, light settings): 12 s (216 k-points) and 13 s (256 k-points) on 16 vCPUs (AMD EPYC).", "r²SCAN relaxation (8 atoms, 7×7×7 k-mesh, 4 steps): 9 s on 4 vCPUs (AMD EPYC).", "r²SCAN single point with band energies (8 atoms, 7×7×7 k-mesh, bands at 72 k-points): 11 s on 4 vCPUs (AMD EPYC).", "r²SCAN single point with density of states (8 atoms, 6×6×6 k-mesh, 12×12×12 k-mesh for the density of states): 11 s on 4 vCPUs (AMD EPYC).", "r²SCAN+SOC single point with density of states (8 atoms, 6×6×6 k-mesh, 12×12×12 k-mesh for the density of states): 13 s on 16 vCPUs (AMD EPYC).", "Together these used 21 vCPU-minutes."]}}